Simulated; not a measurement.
{"material": "amorphous SiO₂/largely crystalline HfO₂ with an oxide layer of 75% Sn and 25% Sr", "family": "dipole layers between amorphous silica and largely crystalline hafnia", "design": {"dopant": "Sr", "codopant": "Sn", "share": 75}, "added_cations_1e14_per_cm2": {"Sn": 5.44, "Sr": 1.81}, "method": "Learned potentials made this structure. NEP89 quenched the two films, and PET-MAD relaxed them, and then, with every mass set to 25 u, melted the middle of the stack at 5000 K, held it at 3200 K for 4.5 ps, cooled it to 1400 K in 9 ps and then to 100 K, and relaxed it. r²SCAN at 500 eV (PAW, Γ point, dipole correction) then relaxed it for up to 12 steps, towards 0.12 eV/Å. Atoms tagged 0 stayed where the potentials put them, and those tagged 2 moved as one body. The undoped stacks' and crystalline oxides' values were calculated beforehand in the DFT code, with the same PAW files. A threshold shift is the vacuum step of a blank, which is the same stack with a layer of HfO₂, less this stack's.", "check_against_measurements": "This method missed its check: for six elements, differences between mean shifts were 0.32 V off, where 0.25 was allowed and predicting no change gives 0.44. That supports a large change's direction, and not its size. The other quantities are unchecked. No measured shift was compared for Sn. Measured with Sr alone, in other stacks: the most negative of five caps of unknown dose (Kirsch et al., Applied Physics Letters, 2008), whose shifts were 0.25 to 0.6 V in size (Sivasubramani et al., VLSI Symposium 2007).", "limits": "There is no silicon channel, gate metal or fixed charge, and the layer was put at the interface by hand. The potentials have no explicit long-range electrostatics. PET-MAD's energies favour large dipoles more than r²SCAN's do, so it probably exaggerates differences between layers. The slab's free faces can set its gap. The melt's height is fixed by an assumed volume for each oxide, which the added thickness mostly repeats.", "note": "This is one small glass. Its step scatters from glass to glass by 0.6 to 1.2 V, depending on the layer, so only the mean of many is a prediction. A state's shares are as the DFT code divides it among the atoms, and another division would give other shares.", "zero_of_the_shifts": "The blank only adds HfO₂ to HfO₂, which should shift nothing, yet its vacuum step lies 0.26 ± 0.05 V from that of the stack with no layer, for an unknown cause. So the zero of these shifts is unsure by about that much, and those from the blank were mostly more negative than the measured ones.", "threshold_shift_of_all_cells_V": {"mean": -0.288, "standard_error": 0.073, "cells": 123, "mean_from_the_stack_with_no_layer": -0.022}, "r2SCAN": {"vacuum_step_hafnia_less_silica_eV": -1.266, "slab_gap_eV": 2.883, "highest_filled_state_shares": {"O": 0.96, "Si": 0.0, "Hf": 0.01, "Sr": 0.01, "Sn": 0.02}, "lowest_empty_state_shares": {"O": 0.6, "Si": 0.01, "Hf": 0.02, "Sr": 0.03, "Sn": 0.34}, "threshold_shift_V": 0.211, "largest_force_left_eV_per_angstrom": 0.063, "dopants": {"Sn": {"effective_coordination_number": 5.01, "oxygen_bond_angstrom": 2.028, "share_of_its_oxygens_on_Si": 0.17, "share_of_its_oxygens_on_Hf": 0.61}, "Sr": {"effective_coordination_number": 3.07, "oxygen_bond_angstrom": 2.383, "share_of_its_oxygens_on_Si": 0.17, "share_of_its_oxygens_on_Hf": 0.33}}, "Si_O_Si_bridges": 48, "oxygens_on_one_Si": 2, "O_O_bonds": 0}, "structure_from_the_learned_potentials": {"cell_angstrom": [10.5, 10.5, 29.0], "elements": "O Si O O O Si Si Si Si O O Si O O Si O O Si O O O Si O O O O O Si Si Si O O O O O Si O Si O Si O O O Si Si O O O Si Si O O Si O Si O O O O O O Si O O Si O O O O O O Si Hf O O Hf O Hf O Hf O O Hf O Hf O O O O O Hf Hf Hf O O Hf O O O Hf O Hf O Hf O O O O Hf Hf Hf Hf O Hf O O O Hf O O O O O Hf O Hf O O O O Hf O O O O Hf O O O O O Hf O O O Sr Sr O O O O Sn O O O O O O O Sn Sn Sn Sn O O Sn", "tags": "0001011010000111101011011110001101000101110000011001111010000110010101112222112111222211111122212211222211112211122221122121221111122111212222111111111111111111111111", "positions_angstrom": [[9.705, 2.914, 5.109], [5.353, 4.503, 6.52], [2.316, 9.972, 5.634], [6.172, 3.694, 10.438], [0.91, 6.389, 7.45], [9.544, 6.426, 11.557], [4.732, 9.052, 11.012], [0.956, 6.766, 5.85], [2.102, 7.297, 11.401], [6.154, 0.969, 7.715], [7.594, 1.298, 5.547], [10.492, 2.656, 8.26], [0.578, 3.699, 7.164], [7.739, 8.609, 10.01], [4.981, 2.66, 10.848], [1.594, 7.303, 9.824], [1.909, 10.208, 10.318], [9.18, 1.547, 5.886], [5.279, 9.808, 9.684], [6.654, 5.392, 6.141], [1.138, 3.547, 11.414], [2.078, 10.261, 12.001], [1.204, 1.643, 8.637], [0.422, 10.488, 12.37], [7.734, 6.221, 18.15], [6.046, 8.744, 11.966], [9.345, 4.798, 11.864], [7.882, 5.614, 7.146], [3.874, 9.891, 6.17], [2.011, 6.292, 8.635], [8.351, 7.366, 12.247], [6.505, 6.252, 9.832], [5.508, 2.968, 6.003], [4.455, 6.206, 18.311], [10.183, 0.298, 5.536], [0.75, 9.684, 6.099], [4.953, 0.424, 5.468], [7.841, 7.132, 9.401], [9.308, 1.839, 7.484], [2.412, 4.433, 10.978], [9.928, 0.185, 9.918], [2.261, 4.858, 9.4], [0.666, 5.363, 5.027], [6.073, 1.426, 6.15], [3.725, 6.947, 6.333], [9.153, 5.271, 6.302], [5.13, 4.514, 8.141], [2.588, 5.767, 11.905], [10.039, 3.474, 11.177], [10.303, 4.247, 5.843], [4.221, 5.457, 5.875], [9.867, 3.377, 9.565], [0.867, 0.103, 9.112], [8.362, 10.122, 12.037], [6.324, 4.741, 9.235], [3.804, 10.355, 7.735], [9.447, 2.078, 11.81], [2.442, 7.147, 5.397], [4.506, 8.368, 6.096], [0.769, 9.697, 7.733], [0.193, 8.203, 5.633], [7.633, 8.726, 11.632], [7.038, 7.117, 15.176], [7.91, 7.113, 7.797], [4.909, 0.551, 8.684], [2.16, 8.628, 12.639], [7.689, 4.542, 8.367], [4.472, 1.825, 9.555], [3.37, 6.848, 7.929], [3.867, 10.214, 11.796], [9.218, 6.488, 9.961], [9.648, 0.466, 11.499], [0.933, 6.57, 23.534], [0.924, 2.567, 21.966], [0.933, 5.093, 22.15], [4.431, 1.316, 23.547], [2.697, 1.194, 19.58], [2.711, 0.089, 17.809], [2.682, 5.419, 23.966], [0.894, 2.401, 19.726], [6.137, 1.173, 20.156], [9.647, 9.058, 16.536], [6.18, 3.979, 22.44], [6.183, 0.167, 23.973], [0.929, 1.312, 23.546], [7.929, 10.346, 22.152], [4.32, 3.657, 18.502], [1.514, 6.605, 18.054], [2.713, 8.895, 20.365], [1.037, 9.101, 18.367], [6.122, 4.928, 18.517], [4.356, 2.834, 16.526], [7.931, 6.568, 23.537], [4.427, 7.816, 21.959], [0.931, 10.348, 22.145], [9.605, 5.01, 18.488], [2.68, 2.609, 23.921], [7.926, 2.569, 21.961], [9.831, 6.338, 16.737], [9.68, 10.272, 18.572], [6.183, 7.859, 23.914], [7.93, 1.317, 23.545], [4.432, 10.344, 22.158], [2.681, 3.977, 22.445], [9.691, 3.741, 20.288], [4.405, 9.204, 18.354], [4.821, 1.22, 17.898], [0.464, 7.009, 11.965], [6.18, 9.23, 22.442], [9.68, 9.233, 22.431], [4.416, 2.254, 19.912], [2.734, 5.032, 18.625], [9.7, 1.222, 20.046], [4.431, 6.563, 23.541], [2.674, 7.862, 23.912], [9.673, 2.613, 23.923], [7.926, 7.818, 21.952], [1.125, 7.686, 19.882], [6.174, 6.433, 20.115], [9.682, 5.424, 23.964], [4.43, 5.092, 22.151], [8.033, 3.721, 18.361], [9.681, 7.864, 23.902], [4.406, 7.638, 19.822], [4.427, 2.565, 21.961], [2.679, 9.23, 22.437], [5.914, 4.21, 16.593], [2.609, 3.668, 20.303], [2.709, 6.375, 20.19], [6.21, 8.953, 20.3], [7.837, 7.53, 19.877], [9.682, 0.169, 23.962], [6.181, 5.417, 23.965], [7.618, 8.779, 18.181], [0.871, 3.944, 18.338], [7.939, 2.333, 19.84], [2.676, 0.167, 23.965], [3.948, 6.457, 14.37], [7.93, 5.096, 22.149], [0.933, 7.818, 21.948], [6.178, 2.61, 23.916], [9.679, 3.981, 22.445], [6.196, 3.697, 20.236], [9.611, 9.01, 20.203], [4.831, 2.481, 14.632], [6.105, 5.209, 14.401], [0.903, 1.656, 14.877], [3.037, 4.458, 16.464], [5.565, 1.794, 12.063], [3.745, 7.792, 10.948], [9.743, 6.506, 19.797], [4.447, 0.924, 13.456], [2.285, 9.203, 16.107], [0.665, 1.059, 17.996], [3.711, 3.543, 11.319], [1.496, 7.079, 14.912], [7.885, 0.818, 18.299], [4.595, 9.75, 14.519], [2.779, 1.466, 16.396], [3.198, 8.344, 14.485], [6.139, 10.266, 18.665], [8.195, 7.563, 16.582], [2.334, 5.259, 14.749], [1.201, 3.846, 14.253], [2.445, 0.906, 13.195], [0.8, 7.852, 16.643]]}, "structure_after_r2SCAN": {"cell_angstrom": [10.5, 10.5, 29.0], "elements": "O Si O O O Si Si Si Si O O Si O O Si O O Si O O O Si O O O O O Si Si Si O O O O O Si O Si O Si O O O Si Si O O O Si Si O O Si O Si O O O O O O Si O O Si O O O O O O Si Hf O O Hf O Hf O Hf O O Hf O Hf O O O O O Hf Hf Hf O O Hf O O O Hf O Hf O Hf O O O O Hf Hf Hf Hf O Hf O O O Hf O O O O O Hf O Hf O O O O Hf O O O O Hf O O O O O Hf O O O Sr Sr O O O O Sn O O O O O O O Sn Sn Sn Sn O O Sn", "tags": "0001011010000111101011011110001101000101110000011001111010000110010101112222112111222211111122212211222211112211122221122121221111122111212222111111111111111111111111", "positions_angstrom": [[9.705, 2.914, 5.109], [5.353, 4.503, 6.52], [2.316, 9.972, 5.634], [6.183, 3.678, 10.422], [0.91, 6.389, 7.45], [9.536, 6.444, 11.543], [4.705, 9.076, 11.026], [0.956, 6.766, 5.85], [2.09, 7.326, 11.388], [6.154, 0.969, 7.715], [7.594, 1.298, 5.547], [10.492, 2.656, 8.26], [0.578, 3.699, 7.164], [7.702, 8.611, 10.004], [4.981, 2.662, 10.826], [1.597, 7.315, 9.814], [1.885, 10.214, 10.278], [9.18, 1.547, 5.886], [5.268, 9.818, 9.696], [6.654, 5.392, 6.141], [1.144, 3.519, 11.38], [2.027, 10.304, 11.94], [1.204, 1.643, 8.637], [0.37, 10.509, 12.322], [7.388, 6.563, 17.916], [6.018, 8.752, 11.973], [9.353, 4.816, 11.83], [7.882, 5.614, 7.146], [3.874, 9.891, 6.17], [2.011, 6.292, 8.635], [8.34, 7.386, 12.234], [6.51, 6.239, 9.846], [5.508, 2.968, 6.003], [4.107, 6.541, 18.068], [10.183, 0.298, 5.536], [0.75, 9.684, 6.099], [4.953, 0.424, 5.468], [7.831, 7.138, 9.397], [9.308, 1.839, 7.484], [2.407, 4.43, 10.964], [9.89, 0.208, 9.881], [2.255, 4.861, 9.394], [0.666, 5.363, 5.027], [6.073, 1.426, 6.15], [3.725, 6.947, 6.333], [9.153, 5.271, 6.302], [5.13, 4.514, 8.141], [2.545, 5.769, 11.902], [10.038, 3.49, 11.159], [10.303, 4.247, 5.843], [4.221, 5.457, 5.875], [9.864, 3.389, 9.552], [0.839, 0.11, 9.092], [8.312, 10.152, 12.003], [6.326, 4.734, 9.23], [3.804, 10.355, 7.735], [9.428, 2.103, 11.799], [2.442, 7.147, 5.397], [4.506, 8.368, 6.096], [0.769, 9.697, 7.733], [0.193, 8.203, 5.633], [7.6, 8.739, 11.623], [6.662, 7.52, 14.964], [7.91, 7.113, 7.797], [4.909, 0.551, 8.684], [2.091, 8.689, 12.571], [7.689, 4.542, 8.367], [4.455, 1.832, 9.538], [3.37, 6.848, 7.929], [3.826, 10.238, 11.784], [9.22, 6.521, 9.951], [9.599, 0.49, 11.459], [0.59, 6.887, 23.309], [0.582, 2.884, 21.74], [0.59, 5.41, 21.925], [4.088, 1.633, 23.321], [2.373, 1.524, 19.366], [2.373, 0.383, 17.631], [2.34, 5.736, 23.741], [0.565, 2.721, 19.505], [5.818, 1.489, 19.964], [9.307, 9.381, 16.293], [5.838, 4.296, 22.215], [5.84, 0.484, 23.747], [0.587, 1.63, 23.32], [7.586, 10.663, 21.926], [4.004, 3.982, 18.291], [1.152, 6.903, 17.837], [2.364, 9.219, 20.121], [0.663, 9.394, 18.153], [5.78, 5.262, 18.289], [4.059, 3.12, 16.335], [7.589, 6.886, 23.311], [4.085, 8.133, 21.733], [0.588, 10.665, 21.919], [9.27, 5.333, 18.254], [2.337, 2.926, 23.695], [7.584, 2.886, 21.735], [9.463, 6.663, 16.493], [9.344, 10.602, 18.364], [5.841, 8.176, 23.688], [7.588, 1.634, 23.319], [4.089, 10.661, 21.932], [2.338, 4.294, 22.219], [9.345, 4.068, 20.057], [4.075, 9.533, 18.141], [4.527, 1.546, 17.714], [0.455, 7.021, 11.957], [5.838, 9.548, 22.216], [9.338, 9.55, 22.205], [4.101, 2.578, 19.704], [2.396, 5.34, 18.391], [9.37, 1.548, 19.826], [4.089, 6.88, 23.316], [2.332, 8.179, 23.686], [9.331, 2.93, 23.697], [7.584, 8.136, 21.726], [0.784, 7.984, 19.665], [5.829, 6.762, 19.881], [9.34, 5.741, 23.739], [4.088, 5.41, 21.926], [7.698, 4.058, 18.133], [9.339, 8.181, 23.676], [4.062, 7.954, 19.594], [4.085, 2.882, 21.736], [2.337, 9.547, 22.211], [5.583, 4.54, 16.368], [2.272, 3.989, 20.074], [2.374, 6.69, 19.96], [5.872, 9.28, 20.075], [7.502, 7.855, 19.656], [9.34, 0.486, 23.737], [5.839, 5.734, 23.739], [7.288, 9.118, 17.962], [0.527, 4.256, 18.115], [7.61, 2.669, 19.619], [2.334, 0.484, 23.74], [3.684, 6.654, 14.287], [7.588, 5.413, 21.924], [0.591, 8.135, 21.722], [5.835, 2.927, 23.69], [9.337, 4.298, 22.22], [5.864, 4.02, 20.011], [9.246, 9.333, 19.981], [4.638, 2.649, 14.498], [5.852, 5.54, 14.19], [0.665, 1.817, 14.624], [2.702, 4.707, 16.266], [5.551, 1.779, 12.032], [3.737, 7.795, 10.977], [9.4, 6.827, 19.564], [4.341, 1.03, 13.412], [1.943, 9.498, 15.927], [0.346, 1.366, 17.789], [3.726, 3.571, 11.302], [1.246, 7.306, 14.808], [7.552, 1.157, 18.089], [4.431, 9.889, 14.524], [2.487, 1.738, 16.207], [2.996, 8.532, 14.478], [5.819, 10.593, 18.465], [7.843, 7.914, 16.359], [2.018, 5.484, 14.547], [0.884, 4.059, 14.096], [2.362, 1.013, 13.073], [0.432, 8.153, 16.434]]}, "run_times": ["melt and quench of 2 cells with the learned potential PET-MAD, 64 runs (166 atoms): 2,169 to 5,450 s each on 4 vCPUs (AMD EPYC, Intel Xeon).", "r²SCAN relaxation, 127 runs (166 atoms): 110 to 1,096 s each on 16 vCPUs (AMD EPYC, Intel Xeon).", "HSE06 single point, 4 runs (166 atoms): 696 to 1,161 s each on 16 vCPUs (Intel Xeon)."]}